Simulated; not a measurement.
{"formula": "CaNi3Zn2", "space_group": "P6/mmm", "property": "optical response and colour of a metal", "method": {"name": "r²SCAN", "program": "dft", "known_error": "In our tests on 21 metals, its reflectance near 633 nm missed the measured one by 4 percentage points in the median, but by 19 to 28 in copper, TiN and AuAl₂, and in an earlier test by 38 in VN."}, "notes": ["The spectrum is that of independent particles, without local fields or spin–orbit coupling. The free electrons' damping isn't calculated, but taken as 0.1 eV. The transitions between bands are smeared by 0.1 eV, and their lifetimes, which would smooth peaks and dips, are left out.", "A reflectance is a flat surface's at normal incidence, and the colour is that of its mirror reflection in daylight. They and ε are means over polarisations. The film is free-standing and has that mean ε, and the sunlight is AM1.5G. The sphere is far smaller than the wavelength, and a value for a range is a mean over photon energy. The dip is the lowest clear local minimum from 390 to 750 nm, and its place is only rough.", "The lowest plasmon is taken as the first energy at which ε₁ rises through zero with an ε₂ under 2, or under 5 if that zero is sharp. The strongest peak of energy loss can lie far higher."], "values": {"unscreened_plasma_energy_of_free_electrons_eV": 4.85, "least_unscreened_plasma_energy_over_polarisations_eV": 3.29, "polarisation_of_plasmon_and_onset": "along c", "lowest_plasmon_eV": 7.35, "interband_onset_eV": null, "reflectance_percent": {"450 nm": 43, "550 nm": 58, "633 nm": 65, "650 nm": 65}, "permittivity_at_633_nm": {"ε1": -9.5, "ε2": 14}, "dip_in_reflectance": {"wavelength_nm": 420, "reflectance_percent": 40}, "interband_ε2": {"0.5 eV": 29, "0.75 eV": 40, "1 eV": 31, "1.25 eV": 43, "1.5 eV": 24, "2 eV": 13, "3 eV": 9.2, "5 eV": 4.3}, "plasmonic_quality_−ε1/ε2_at_633_nm": 0.69, "colour_CIELAB": {"L*": 81, "a*": 1, "b*": 14, "C*": 15}, "sunlight_absorbed_by_an_opaque_piece_percent": 37, "daylight_through_a_10_nm_film_percent": 37, "width_of_hyperbolic_range_eV": 0.0, "absorption_of_a_small_sphere_in_water_um2_per_um3": {"400 to 700 nm": 23, "700 to 1350 nm": 4.5}, "mean_interband_ε2_from_800_to_2500_nm": 35}, "structure": {"cell": {"a": 5.115, "c": 3.851}, "sites": [["Ca", "1a", 0, 0, 0], ["Ni", "3g", 0.5, 0, 0.5], ["Zn", "2c", "1/3", "2/3", 0]], "relaxed_in": "r²SCAN", "starting_structure": "a calculated one from the Open Quantum Materials Database"}, "ground_state": {"method": "r²SCAN", "program": "dft", "energy_above_hull_meV_per_atom": 0, "magnetic_order": "none"}, "notes_on_the_results": {"notes": ["The free electrons' plasma energy is 4.85 eV (3.3 across c and 7.0 along c). The plasmon is given for light polarised along c, where the crystal conducts best. With the transitions between bands, the lowest plasmon lies at 7.35 eV, where that polarisation's ε₁ rises through zero and ε₂, with the free electrons' part, is 1.5. By axis, the lowest plasmons are: none under 8 eV (a zero at 0.45 eV is too damped) across c and 7.35 eV along c.", "Up to 8 eV, the mean ε₂ of the transitions between bands has local peaks of 44 at 0.7 eV, 44 at 1.2 eV and 12 at 3.4 eV. For light polarised along c, the ε₂ of the transitions between bands is already over 1 at 0.3 eV, the lowest energy that is looked at, so no onset is given. A clear window, in which it stays under 1 just above the plasmon, is looked for only where the plasmon lies under 5 eV.", "At 633 nm, by axis, ε is −6.4 + 15i across c and −16 + 12i along c. Depending on the polarisation, it reflects 59% across c and 76% along c, a contrast of 17 points.", "The absorption of a small sphere of it in water has no strong, clear peak between 0.5 and 5 eV, but rises to 126 μm² per μm³ by 5 eV. The sphere's plasmon needs ε₁ near −3.5 and a small ε₂.", "From 2.60 eV to 3.24 eV, ε₁ is negative for one polarisation and positive for another, and that is the widest of several such stretches. But to count as hyperbolic it has to be larger in size than ε₂ in both, and no such range is 0.05 eV wide. Within that stretch it comes nearest at 3.00 eV, where ε is 3.7 + 10i across c and −3.0 + 7.9i along c."]}, "run_times": {"this_property": ["r²SCAN single point with independent-particle optics (6 atoms, 891 k-points, 94 bands, k·p interpolation between the k-points): 60 s on 4 vCPUs (AMD EPYC)."]}}